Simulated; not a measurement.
{"formula": "Ag2AuPSe4", "space_group": "I-4", "property": "infrared spectrum", "method": {"name": "r²SCAN+rVV10, from the harmonic vibrations at Γ and the Born charges, with the response to a field in r²SCAN", "program": "dft", "known_error": "In our tests of r²SCAN on 200 measured infrared and Raman lines of 41 crystals, half of the frequencies were within 1.6% and nine in ten within 7%, soft ones worst, but no intensity was compared with a measurement."}, "notes": ["By symmetry, the optical modes are 3A, seen in Raman spectra alone; and 6B + 6E, seen in both Raman and infrared spectra.", "Only a few kinds of bond are examined in naming a mode's motion, so it may also stretch others.", "An imaginary frequency means that in r²SCAN+rVV10 the crystal would distort along that vibration.", "The lines are at their harmonic, transverse frequencies, and a negative one is imaginary. Stability away from Γ wasn't calculated. Intensities are areas, averaged over directions and for a mole of the formula as it's written. A relative one has the largest as 100, and is null where symmetry forbids the line. Brackets give the direction of the field that is absorbed. Only the main shares of the kinetic energy are given.", "The values leave out spin–orbit coupling.", "The remaining notes are on the crystal's structure and ground state.", "r²SCAN+rVV10 puts Cu's and Ag's filled d levels too high, so such a compound's gap is typically 0.6 to 1.1 eV too narrow, and can close."], "caution": "Some of these results are doubtful; see the notes after them.", "values": {"infrared_active_lines": 12, "strongest_line_cm-1": null}, "structure": {"cell": {"a": 5.935, "c": 11.111}, "sites": [["Ag", "2a", 0, 0, 0], ["Ag", "2c", 0, 0.5, 0.25], ["Au", "2b", 0, 0, 0.5], ["P", "2d", 0, 0.5, 0.75], ["Se", "8g", 0.2172, 0.2775, 0.6348]], "relaxed_in": "r²SCAN+rVV10", "starting_structure": "a calculated one from the Alexandria database"}, "ground_state": {"method": "r²SCAN+rVV10", "program": "dft", "energy_above_hull_meV_per_atom": 106, "magnetic_order": "none"}, "notes_on_the_results": {"notes": ["In r²SCAN+rVV10 the least direct gap is only 0.24 eV, under our limit of 0.3 eV, below which the response to a field may not be converged. So the spectrum's numbers are only as calculated, and the instability is unsure too. None but the number of lines counts as a value.", "The Born charges, as means over directions and each element's atoms, are 1.28 for Ag, 1.74 for Au, 2.67 for P and −1.75 for Se. A line's dipole needn't follow from the mean Born charges, since their principal values run from 0.74 to 1.51 for Ag and from −3.16 to −0.94 for Se.", "The highest longitudinal wave lies at 375 cm⁻¹."]}, "run_times": {"this_property": ["r²SCAN+rVV10 finite-difference Γ-point phonons with their ground state, 2 runs (8 atoms): 2.2 min (200 k-points) and 8.4 min (800 k-points) on 16 vCPUs (Intel Xeon).", "r²SCAN DFPT permittivity and Born charges with their ground state (8 atoms, 200 k-points, further k-points of its own for the field's response): 3.6 min on 16 vCPUs (Intel Xeon).", "Together these used 3.8 vCPU-hours."]}}